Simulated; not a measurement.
{"formula": "Li6CdI8", "space_group": "Fm-3m", "property": "effective masses", "method": {"name": "r²SCAN+rVV10 without spin–orbit coupling or phonons, as the bare bands' conductivity masses, averaged over each edge's carriers at 300 K", "program": "The DFT code and BoltzTraP2 26.3.1", "known_error": "In our tests against HSE06 with spin–orbit coupling, r²SCAN's mean masses were 8% off for the electrons of 12 semiconductors and 13% off for the holes of nine, which were mostly too light."}, "notes": ["The distance to the next band is the least at one k-point, among the states within 0.1 eV of the edge.", "Spin–orbit coupling on its heavy atoms can change the masses markedly.", "Coordinates of k are in the reciprocal axes of the conventional cell.", "The remaining notes are on the crystal's structure and ground state.", "The gap of a halide in r²SCAN+rVV10 is typically 25 to 35% too narrow, by our tests.", "With spin–orbit coupling a gap in r²SCAN+rVV10 is usually too narrow, so it needn't be nearer the real one than the gap without."], "values": {"electron_mass_mₑ": 0.38, "electron_density_of_states_mass_mₑ": 0.36, "effective_density_of_conduction_states_at_300_K_per_cm3": 5.5e+18, "conduction_bottom_at": "Γ", "distance_to_the_next_conduction_band_eV": 2.14, "hole_mass_mₑ": 1.9, "hole_density_of_states_mass_mₑ": 11, "effective_density_of_valence_states_at_300_K_per_cm3": 8.9e+20, "valence_top_at": "near k = (0.47, 0.47, 0)", "distance_to_the_next_valence_band_eV": 0.0}, "structure": {"cell": {"a": 11.962}, "sites": [["Li", "24d", 0, 0.25, 0.25], ["Cd", "4a", 0, 0, 0], ["I", "8c", 0.25, 0.25, 0.25], ["I", "24e", 0.2497, 0, 0]], "relaxed_in": "r²SCAN+rVV10", "starting_structure": "a calculated one, made by putting other elements into a structure from the Materials Project or the Crystallography Open Database and relaxing it with the learned potential PET-OMat"}, "ground_state": {"method": "r²SCAN+rVV10", "program": "dft", "energy_above_hull_meV_per_atom": 2, "magnetic_order": "none"}, "notes_on_the_results": {"notes": ["The valence band comes within 0.02 eV of its top at Γ too."]}, "run_times": {"this_property": ["r²SCAN+rVV10 single point with band energies, 2 runs (15 atoms, 3×3×3 k-mesh): 10 s (bands at 1 k-point) and 15 s (bands at 10 k-points) on 4 vCPUs (Intel Xeon).", "r²SCAN+rVV10 single point with band energies, 5 runs (15 atoms, 3×3×3 k-mesh): from 13 s (bands at 65 k-points) to 42 s (bands at 320 k-points) on 16 vCPUs (Intel Xeon), summing to 2.1 min.", "BoltzTraP2, band interpolation and Boltzmann transport (15 atoms, 12 bands, 440 irreducible k-points): 9 s on 4 vCPUs (Intel Xeon).", "Together these used 36 vCPU-minutes."]}}